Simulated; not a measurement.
{"material": "amorphous Sb₆₀Te₄₀", "nominal_atomic_percent": {"Sb": 60.0, "Te": 40.0}, "how_its_cells_were_made": "A learned potential (a NEP) cooled 6 melts of about 100 atoms (starting temperature 1200 K) at 2.1 to 6.3 K/ps, under 0.3 GPa, and another, PET-MAD, annealed them. VASP, in r²SCAN+rVV10 without spin, then relaxed each glass's atoms and volume at 0 K. The melts were cooled under a load, which was chosen to bring six trial glasses near their measured densities. So fast a quench leaves more disorder than a real glass has, and the composition may really crystallise or unmix.", "cell": "Number 5 of 6. One cell's values scatter about the glass's.", "atoms_in_the_cell": {"Sb": 60, "Te": 40}, "structure": {"method": "A learned potential's quench, last relaxed in r²SCAN+rVV10 by our DFT code.", "cubic_cell_side_angstrom": 15.003, "positions_angstrom": {"Sb": [[11.48, 13.12, 4.26], [4.2, 1.51, 1.56], [1.35, 0.91, 11.32], [6.76, 12.87, 7.68], [2.37, 2.27, 13.66], [11.92, 8.84, 9.37], [9.08, 5.75, 2.17], [2.73, 12.65, 10.51], [10.53, 8.46, 11.93], [0.01, 8.15, 3.27], [10.68, 14.08, 0.09], [2.25, 6.63, 9.49], [13.68, 13.13, 10.11], [6.56, 14.39, 1.08], [9.4, 12.53, 2.22], [7.56, 12.59, 4.91], [9.77, 11.18, 11.14], [9.87, 1.38, 7.46], [1.02, 13.99, 8.61], [9.48, 8.91, 4.33], [0.39, 1.76, 2.47], [12.34, 0.75, 9.67], [2.19, 5.48, 6.82], [10.44, 9.9, 1.68], [12.03, 6.23, 5.63], [5.0, 1.07, 12.73], [5.51, 0.49, 7.41], [5.21, 5.52, 3.93], [5.48, 11.36, 1.52], [1.78, 10.91, 13.01], [11.89, 2.33, 4.18], [5.84, 11.15, 12.53], [4.42, 13.22, 14.49], [0.34, 14.11, 4.56], [5.02, 5.39, 0.25], [13.22, 8.6, 13.37], [14.59, 3.26, 7.19], [5.23, 6.44, 9.32], [0.62, 11.92, 6.59], [2.33, 9.84, 3.99], [1.62, 9.24, 8.33], [8.46, 6.85, 10.4], [4.04, 10.55, 9.06], [2.69, 3.03, 3.64], [6.82, 3.94, 2.03], [4.89, 3.61, 11.13], [6.11, 7.41, 1.98], [4.96, 14.56, 3.58], [10.49, 4.09, 13.34], [1.99, 14.86, 0.66], [9.02, 1.36, 1.3], [14.08, 11.95, 0.82], [8.76, 0.33, 11.42], [0.3, 5.81, 0.05], [3.23, 8.08, 6.14], [9.28, 6.55, 14.35], [13.85, 6.63, 9.6], [5.95, 8.33, 7.15], [12.23, 4.73, 8.09], [4.85, 4.36, 7.33]], "Te": [[13.24, 0.82, 6.55], [13.92, 4.35, 4.39], [7.21, 9.91, 14.77], [13.37, 5.83, 12.26], [0.6, 9.17, 0.06], [14.35, 2.7, 10.36], [7.24, 6.12, 5.82], [14.6, 3.01, 0.03], [3.82, 9.06, 12.3], [7.35, 10.02, 10.27], [6.78, 9.76, 4.24], [8.11, 2.5, 13.88], [3.66, 8.99, 1.58], [6.28, 1.68, 4.88], [3.28, 2.62, 9.04], [9.37, 0.09, 4.84], [12.9, 14.55, 1.81], [14.72, 14.13, 12.72], [5.11, 14.21, 10.55], [1.88, 5.85, 2.47], [14.96, 9.98, 11.04], [9.82, 7.54, 7.89], [12.98, 11.88, 7.31], [9.91, 11.25, 5.96], [8.41, 12.97, 13.09], [12.64, 6.83, 0.77], [14.27, 8.05, 6.0], [12.9, 10.48, 3.08], [12.03, 11.47, 13.95], [1.99, 12.7, 2.63], [2.35, 0.8, 5.55], [9.85, 3.83, 5.46], [7.34, 2.29, 8.64], [6.73, 6.16, 13.14], [9.7, 4.28, 10.63], [10.96, 3.56, 1.55], [11.38, 0.9, 12.36], [2.51, 4.81, 12.28], [4.21, 12.0, 6.59], [9.69, 13.84, 9.02]]}}, "density": {"method": "The volume that VASP's r²SCAN+rVV10 gave after the learned potential's quench.", "known_error": "It was about 4% under the measured density in 32 chalcogenide glasses and films.", "g_per_cm3": 6.1}, "thermal_conductivity": {"method": "Calculated by the harmonic theory of Allen and Feldman, in r²SCAN+rVV10 without spin, by our plane-wave PAW DFT code. That relaxed the cell's atoms again at its volume, to 0.003 eV/Å, and found its force constants by perturbation theory, at 300 eV and Γ. They were interpolated to 4×4×4 wavevectors. The long-ranged forces of the Born charges are left out in this cell, where the filled and empty levels at that k-point, which may be a defect's, lie within 0.5 eV, and the levels there are smeared by 0.05 eV. A mode's diffusivity sums its couplings to the others by the heat flux, and we gave that sum's delta function a Gaussian's standard deviation of 0.27 meV, which is four spacings of the lower half of the modes. The modes have Bose–Einstein statistics, and the structure is frozen at every temperature. Anharmonicity, the long free paths of sound waves, any electrons' heat and a film's interfaces are left out.", "known_error": "It usually reads low, and it failed its check on changes. For about 35 chalcogenide glasses and films at room temperature, it gave a median of about 0.75 of the measured value, and 0.6 to 1.15 for eight in ten. Most bulk selenides read about 0.7, as did Ge₂Sb₂Te₅, the best-measured film, while one laboratory's films and two Te-rich glasses mostly read high. It followed the changes among bulk Ge–Ga–Se glasses, but among like tellurides it did worse than assuming none. Other temperatures are unchecked, and many such glasses soften or crystallise below 600 K.", "at_300_k_w_per_m_k": 0.193, "along_x_y_and_z_at_300_k_w_per_m_k": [0.167, 0.204, 0.207], "by_temperature_w_per_m_k": {"100 K": 0.18, "150 K": 0.188, "200 K": 0.191, "250 K": 0.192, "300 K": 0.193, "400 K": 0.194, "500 K": 0.194, "600 K": 0.194}}, "notes_on_the_results": {"remarks": ["6 of the 6 melts showed Bragg peaks at first, and ended amorphous only when cooled again, faster."]}, "run_times": ["r²SCAN+rVV10 relaxation, perturbation theory and Allen–Feldman sums in our DFT code (100 atoms): 2,929 s on 16 vCPUs (AMD EPYC)."]}